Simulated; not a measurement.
{"formula": "LaNbO4", "space_group": "I4_1/a", "property": "surface energy and band edges", "of": {"face": "(1 1 2)", "termination": "O, with 2 O at 1.06 Å beneath it as cut"}, "method": {"name": "r²SCAN on a slab, with HSE06 for the band edges that are marked so", "program": "dft", "known_error": "In our tests on ten faces, ionisation energies were on average 0.4 eV off in HSE06 and 0.8 in r²SCAN, and up to 1.1 and 1.7 too low (MgO), and seven faces' affinities 0.3 and 0.4 eV off on average, and up to 0.9 and 1.2; the surface energy is untested."}, "notes": ["The band edges are the crystal's own, and leave out the face's states in the gap.", "The cut isn't flat, but goes round some atoms.", "The cut breaks 15.0 La–O (2.51 Å) bonds per nm², for the two new faces together.", "The slab is bare and stoichiometric. A learned potential (PET-OMat) chose its cut and starting positions, from which r²SCAN relaxed it, with its middle held. A reconstruction may have been missed.", "The remaining notes are on the crystal's structure and ground state.", "In a wide-gap oxide of Ti, V, Nb, Ta, Mo or W, the gap in r²SCAN is typically 0 to 15% below the measured edge of absorption, by our tests."], "values": {"surface_energy_J_per_m2": 1.01, "ionisation_energy_eV": 7.36, "electron_affinity_eV": 2.68, "ionisation_energy_hse06_eV": 8.09, "electron_affinity_hse06_eV": 2.32, "gap_at_face_eV": 4.33, "filled_surface_states_above_valence_top_eV": 0.34, "tensile_surface_stress_averaged_over_directions_N_per_m": 0.8, "outer_atoms_move_out_from_slab_middle_A": {"O": -0.16}}, "structure": {"origin_choice": 2, "cell": {"a": 5.406, "c": 11.625}, "sites": [["La", "4a", 0, 0.25, 0.125], ["Nb", "4b", 0, 0.25, 0.625], ["O", "16f", 0.1609, 0.0067, 0.7109]], "relaxed_in": "r²SCAN", "starting_structure": "a calculated one from the Materials Project", "slab": {"atoms": 72, "thickness_A": 19.2, "surface_cell": {"a": 6.96, "b": 7.65, "gamma": 90.0}}}, "ground_state": {"method": "r²SCAN", "program": "dft", "energy_above_hull_meV_per_atom": 0, "magnetic_order": "none"}, "run_times": {"this_property": ["The learned potential PET-OMat, first guess at the structure, which DFT may not use (12 atoms): 8 s on 4 vCPUs (AMD EPYC).", "The learned potential PET-OMat, screening and relaxations of candidate slabs, 3 runs (at most 128 atoms): from 59 s (1 face) to 7.8 min (12 faces) on 16 vCPUs, summing to 11 min.", "r²SCAN relaxation in a fixed cell, 6 runs (9 k-points, cell with vacuum): from 13 s (24 atoms, 9 steps) to 36 s (72 atoms, 7 steps) on 16 vCPUs, summing to 2.0 min.", "r²SCAN single point, 6 runs: from 9 s (12 atoms, 80 k-points) to 21 s (24 atoms, 16 k-points, cell with vacuum) on 4 vCPUs (AMD EPYC), summing to 82 s.", "r²SCAN single point, 6 runs (cell with vacuum): from 10 s (48 atoms, 9 k-points) to 19 s (72 atoms, 9 k-points) on 16 vCPUs (AMD EPYC), summing to 77 s.", "r²SCAN single point with band energies, 3 runs (cell with vacuum): from 33 s (36 atoms, 16 k-points, bands at 38 k-points) to 56 s (60 atoms, 12 k-points, bands at 29 k-points) on 16 vCPUs (AMD EPYC), summing to 2.3 min.", "r²SCAN single point with band energies, 2 runs (12 atoms, bands at 1 k-point): 5 s (32 k-points) and 6 s (4×4×4 k-mesh) on 4 vCPUs (AMD EPYC).", "HSE06 single point with band energies (12 atoms, 32 k-points, bands at 4 k-points): 16 s on 16 vCPUs (AMD EPYC).", "HSE06 single point, 3 runs (cell with vacuum): from 4.8 min (24 atoms, 9 k-points) to 51 min (48 atoms, 4 k-points) on 16 vCPUs, summing to 62 min.", "Together these used 21 vCPU-hours.", "These runs were for 3 cuts of its faces together."]}}